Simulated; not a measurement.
{"formula": "CaAg2ZrF8", "space_group": "I-4", "property": "spin–orbit splittings at the band edges", "method": {"name": "r²SCAN with spin–orbit coupling", "program": "dft", "known_error": "In our tests on 11 semiconductors with no atom heavier than tellurium, r²SCAN's split-off energies were typically 5% under the measured ones (in Carrier and Wei, arXiv:cond-mat/0403409), while its gaps are usually too narrow, and its spin splittings have had only one test against measurement (Sakano et al., arXiv:1205.3005)."}, "notes": ["The bands, and so the gap, were made self-consistent with spin–orbit coupling, with no atom moved.", "The remaining notes are on the crystal's structure and ground state.", "r²SCAN puts Cu's and Ag's filled d levels too high, so such a compound's gap is typically 1 to 2 eV too narrow, and can close."], "values": {"r²SCAN_gap_without_the_coupling_eV": 2.85, "r²SCAN_gap_with_the_coupling_eV": 2.79, "valence_top_at": "Γ", "conduction_bottom_at": "Γ", "valence_spin_splitting_meV": 0, "valence_spin_splitting_coefficient_α_eV_Å": "under 0.05", "conduction_spin_splitting_meV": 0, "conduction_spin_splitting_coefficient_α_eV_Å": "under 0.05"}, "structure": {"cell": {"a": 5.786, "c": 10.051}, "sites": [["Ag", "2a", 0, 0, 0], ["Ag", "2c", 0, 0.5, 0.25], ["Ca", "2b", 0, 0, 0.5], ["Zr", "2d", 0, 0.5, 0.75], ["F", "8g", 0.1566, 0.3341, 0.9172], ["F", "8g", 0.1869, 0.2121, 0.679]], "relaxed_in": "r²SCAN", "starting_structure": "a calculated one, made by putting other elements into a structure from the Materials Project or the Crystallography Open Database and relaxing it with the learned potential PET-OMat"}, "ground_state": {"method": "r²SCAN", "program": "dft", "energy_above_hull_meV_per_atom": 36, "magnetic_order": "none"}, "notes_on_the_results": {"notes": ["Without the coupling, neither edge is a threefold level that lies clear of the other bands, so no split-off energy is given.", "Spins at the valence edge: the band's two branches lie within 1 meV of each other. Near Γ they have no splitting that is linear in k, or one with a coefficient under 0.05 eV Å. The fit gives about 0.017, which is too small to be resolved here.", "Spins at the conduction edge: the band's two branches lie within 1 meV of each other. Near Γ they have no splitting that is linear in k, or one with a coefficient under 0.05 eV Å."]}, "run_times": {"this_property": ["r²SCAN+SOC single point with band energies (12 atoms, 4×4×4 k-mesh, with a search for the band edges over many further k-points): 22 s on 16 vCPUs (AMD EPYC)."]}}